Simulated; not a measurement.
{"formula": "Ba2Sr4Ca5", "space_group": "C2/m", "property": "Bader charges", "method": {"name": "r²SCAN, with Bader's analysis of the density", "program": "our DFT code", "known_error": "In our tests on over 100 crystals, our DFT code's and VASP's mean charges of an element differed by 0.01 e in the median, and by about 0.3 e at most, in perchlorates, where our DFT code's match a calculation with all the electrons."}, "notes": ["Sites are numbered by element in the order of the structure's list, and are given only where an element's atoms differ by 0.05 e or more.", "A Bader charge is not an oxidation state: in a salt it's usually smaller, and in an alloy it also counts how the atoms share the space.", "Our own script averages the atoms' charges, and gives any maximum of the density on a bond between two like atoms of a non-metal or metalloid to those atoms.", "Electrons between the atoms, as in an electride, count as an atom's unless the density has a maximum there."], "caution": "Some of these results are doubtful; see the notes after them.", "values": {"mean_charges_e": {"Ba": 0.52, "Sr": 0.56, "Ca": null}, "charges_of_unlike_sites_e": {"Sr1": 0.82, "Sr2": 0.31}, "mean_basin_volumes_Å3": {"Ba": 48.1, "Sr": 44.0, "Ca": 61.6}, "electrons_outside_the_atoms_per_formula_unit": null}, "structure": {"cell": {"a": 13.46, "b": 8.048, "c": 10.956, "beta": 95.5}, "sites": [["Ba", "4i", 0.1317, 0, 0.6533], ["Sr", "4i", 0.3349, 0, 0.0515], ["Sr", "4i", 0.3604, 0, 0.4162], ["Ca", "2a", 0, 0, 0], ["Ca", "8j", 0.1074, 0.2537, 0.2695]], "relaxed_in": "r²SCAN", "starting_structure": "a calculated one from the Alexandria database"}, "ground_state": {"method": "r²SCAN", "program": "our DFT code", "energy_above_hull_meV_per_atom": 68, "magnetic_order": "none", "kind_of_order_is_decided_in_this_method": false}, "notes_on_the_results": {"notes": ["The density has maxima away from the nuclei, whose 0.54 electrons per formula unit belong to no atom.", "Some are so faint that a small change of the density could remove them. Ca has −0.55 e with them and about −0.66 without, so its charge is not settled.", "The remaining notes are on the crystal's structure and ground state.", "No moments are counted, by the atomic spheres and the net moment, but the run that gives the ground state's energy is spin-polarised, which the real crystal may not be. Its spin density's absolute value adds up to 0.51 μB per atom. Other results here may be for a state without spin. A rougher run with a net moment of 1 μB held in the primitive cell lay 28 meV per atom lower, so a state with moments probably lies lower."]}, "run_times": {"this_property": ["Our DFT code, r²SCAN single point with Bader charges (11 atoms, 160 k-points, spin-polarised): 20 min on 16 vCPUs (AMD EPYC)."]}}